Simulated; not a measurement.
{"series": "Responses to fields and strains: ZrO2 with n Si on cation sites, in a cell of 32 formula units, as a (111) film at 0% strain", "what_changes": "the number n", "about": "These values are gathered from the members' own records, and the series may have further members that aren't given here. A pair of members is compared in the methods that have both. The methods disagree on it if two put it in opposite orders, each by more than any stated margin, and it's otherwise too close to tell if one is within that margin. Signs are counted likewise. A percentage is null where the mean size is within the margin. Agreement between methods doesn't show that they're right.", "quantities": [{"quantity": "the polar phase's static permittivity normal to the film", "methods_and_checks": ["DFT, for one domain at 0 K, from structures that the learned potential PET-MAD proposed. Each functional has its own relaxations. Against measurements, the static permittivity of stress-free cells in r²SCAN+rVV10 had errors of −31 to +145% (8 values) in HfO2 and its alloys and −11 to +27% (6 values) in ZrO2 and its alloys."], "members": [{"member": "n = 0 (Zr32O64)", "r²SCAN+rVV10": 25.1, "r²SCAN": 25.9, "PBEsol": 26.4, "LDA": 24.6}, {"member": "n = 2 (Zr30Si2O64)", "note": "In r²SCAN the polar cell lies 25% of the way from the pure phase to the tetragonal phase, so its piezoelectric constants can be far from an undistorted one's.", "r²SCAN+rVV10": 27.0, "r²SCAN": 27.7, "PBEsol": 28.2, "LDA": 27.0}], "agreement": {"margin": 0.3, "all methods": {"on_each_member's_sign": {"agree": 2, "disagree": 0}, "on_each_pair's_order": {"agree": 1, "disagree": 0}}, "r²SCAN against r²SCAN+rVV10": {"on_each_member's_sign": {"agree": 2, "disagree": 0}, "on_each_pair's_order": {"agree": 1, "disagree": 0}, "mean_difference": 0.75, "mean_absolute_difference_as_percent_of_the_mean_size": 2.9, "mean_absolute_difference_in_changes_between_members_as_percent_of_their_mean_size": 5.3}, "PBEsol against r²SCAN+rVV10": {"on_each_member's_sign": {"agree": 2, "disagree": 0}, "on_each_pair's_order": {"agree": 1, "disagree": 0}, "mean_difference": 1.25, "mean_absolute_difference_as_percent_of_the_mean_size": 4.8, "mean_absolute_difference_in_changes_between_members_as_percent_of_their_mean_size": 5.3}, "LDA against r²SCAN+rVV10": {"on_each_member's_sign": {"agree": 2, "disagree": 0}, "on_each_pair's_order": {"agree": 1, "disagree": 0}, "mean_difference": -0.25, "mean_absolute_difference_as_percent_of_the_mean_size": 1.0, "mean_absolute_difference_in_changes_between_members_as_percent_of_their_mean_size": 26.3}}}, {"quantity": "the polar phase's e33, in C/m²", "methods_and_checks": ["DFT, for one domain at 0 K, from structures that the learned potential PET-MAD proposed. Each functional has its own relaxations. Signs are for an axis along the polarisation, as counted from the fluorite structure. This quantity wasn't checked against measurements in HfO2 or ZrO2."], "members": [{"member": "n = 0 (Zr32O64)", "r²SCAN+rVV10": -1.67, "r²SCAN": -1.49, "PBEsol": -1.57, "LDA": -1.78}, {"member": "n = 2 (Zr30Si2O64)", "note": "In r²SCAN the polar cell lies 25% of the way from the pure phase to the tetragonal phase, so its piezoelectric constants can be far from an undistorted one's.", "r²SCAN+rVV10": -1.6, "r²SCAN": -1.5, "PBEsol": -1.55, "LDA": -1.68}], "agreement": {"margin": 0.015, "all methods": {"on_each_member's_sign": {"agree": 2, "disagree": 0}, "on_each_pair's_order": {"agree": 0, "disagree": 0, "too_close_to_tell": 1}}, "r²SCAN against r²SCAN+rVV10": {"on_each_member's_sign": {"agree": 2, "disagree": 0}, "on_each_pair's_order": {"agree": 0, "disagree": 0, "too_close_to_tell": 1}, "mean_difference": 0.14, "mean_absolute_difference_as_percent_of_the_mean_size": 8.6, "mean_absolute_difference_in_changes_between_members_as_percent_of_their_mean_size": 114.3}, "PBEsol against r²SCAN+rVV10": {"on_each_member's_sign": {"agree": 2, "disagree": 0}, "on_each_pair's_order": {"agree": 1, "disagree": 0}, "mean_difference": 0.075, "mean_absolute_difference_as_percent_of_the_mean_size": 4.6, "mean_absolute_difference_in_changes_between_members_as_percent_of_their_mean_size": 71.4}, "LDA against r²SCAN+rVV10": {"on_each_member's_sign": {"agree": 2, "disagree": 0}, "on_each_pair's_order": {"agree": 1, "disagree": 0}, "mean_difference": -0.095, "mean_absolute_difference_as_percent_of_the_mean_size": 5.8, "mean_absolute_difference_in_changes_between_members_as_percent_of_their_mean_size": 42.9}}}, {"quantity": "the polar phase's d33 with its plane clamped, in pm/V", "methods_and_checks": ["DFT, for one domain at 0 K, from structures that the learned potential PET-MAD proposed. Each functional has its own relaxations. Signs are for an axis along the polarisation, as counted from the fluorite structure. This quantity wasn't checked against measurements in HfO2 or ZrO2."], "members": [{"member": "n = 0 (Zr32O64)", "r²SCAN+rVV10": -2.36, "r²SCAN": -2.54, "PBEsol": -2.19, "LDA": -1.89}, {"member": "n = 2 (Zr30Si2O64)", "note": "In r²SCAN the polar cell lies 25% of the way from the pure phase to the tetragonal phase, so its piezoelectric constants can be far from an undistorted one's.", "r²SCAN+rVV10": -3.13, "r²SCAN": -4.06, "PBEsol": -2.97, "LDA": -2.13}], "agreement": {"margin": 0.05, "all methods": {"on_each_member's_sign": {"agree": 2, "disagree": 0}, "on_each_pair's_order": {"agree": 1, "disagree": 0}}, "r²SCAN against r²SCAN+rVV10": {"on_each_member's_sign": {"agree": 2, "disagree": 0}, "on_each_pair's_order": {"agree": 1, "disagree": 0}, "mean_difference": -0.555, "mean_absolute_difference_as_percent_of_the_mean_size": 20.2, "mean_absolute_difference_in_changes_between_members_as_percent_of_their_mean_size": 97.4}, "PBEsol against r²SCAN+rVV10": {"on_each_member's_sign": {"agree": 2, "disagree": 0}, "on_each_pair's_order": {"agree": 1, "disagree": 0}, "mean_difference": 0.165, "mean_absolute_difference_as_percent_of_the_mean_size": 6.0, "mean_absolute_difference_in_changes_between_members_as_percent_of_their_mean_size": 1.3}, "LDA against r²SCAN+rVV10": {"on_each_member's_sign": {"agree": 2, "disagree": 0}, "on_each_pair's_order": {"agree": 1, "disagree": 0}, "mean_difference": 0.735, "mean_absolute_difference_as_percent_of_the_mean_size": 26.8, "mean_absolute_difference_in_changes_between_members_as_percent_of_their_mean_size": 68.8}}}, {"quantity": "the tetragonal phase's static permittivity normal to the film, with its fourfold axis at about 55° to the film's normal", "methods_and_checks": ["DFT, for one domain at 0 K, from structures that the learned potential PET-MAD proposed. Each functional has its own relaxations. Against measurements, the static permittivity of stress-free cells in r²SCAN+rVV10 had errors of −31 to +145% (8 values) in HfO2 and its alloys and −11 to +27% (6 values) in ZrO2 and its alloys."], "members": [{"member": "n = 0 (Zr32O64)", "r²SCAN+rVV10": 50.9, "r²SCAN": 59.2, "PBEsol": 53.3, "LDA": 40.9}, {"member": "n = 2 (Zr30Si2O64)", "r²SCAN+rVV10": 40.2, "r²SCAN": 47.6, "PBEsol": 37.8, "LDA": 32.0}], "agreement": {"margin": 0.4, "all methods": {"on_each_member's_sign": {"agree": 2, "disagree": 0}, "on_each_pair's_order": {"agree": 1, "disagree": 0}}, "r²SCAN against r²SCAN+rVV10": {"on_each_member's_sign": {"agree": 2, "disagree": 0}, "on_each_pair's_order": {"agree": 1, "disagree": 0}, "mean_difference": 7.85, "mean_absolute_difference_as_percent_of_the_mean_size": 17.2, "mean_absolute_difference_in_changes_between_members_as_percent_of_their_mean_size": 8.4}, "PBEsol against r²SCAN+rVV10": {"on_each_member's_sign": {"agree": 2, "disagree": 0}, "on_each_pair's_order": {"agree": 1, "disagree": 0}, "mean_difference": 0.0, "mean_absolute_difference_as_percent_of_the_mean_size": 5.3, "mean_absolute_difference_in_changes_between_members_as_percent_of_their_mean_size": 44.9}, "LDA against r²SCAN+rVV10": {"on_each_member's_sign": {"agree": 2, "disagree": 0}, "on_each_pair's_order": {"agree": 1, "disagree": 0}, "mean_difference": -9.1, "mean_absolute_difference_as_percent_of_the_mean_size": 20.0, "mean_absolute_difference_in_changes_between_members_as_percent_of_their_mean_size": 16.8}}}, {"quantity": "the monoclinic phase's static permittivity normal to the film, with its long axis (when stress-free) at about 55° to the film's normal, its twofold axis at about 55° to the film's normal and the normal within its acute angle", "methods_and_checks": ["DFT, for one domain at 0 K, from structures that the learned potential PET-MAD proposed. Each functional has its own relaxations. Against measurements, the static permittivity of stress-free cells in r²SCAN+rVV10 had errors of −31 to +145% (8 values) in HfO2 and its alloys and −11 to +27% (6 values) in ZrO2 and its alloys."], "members": [{"member": "n = 0 (Zr32O64)", "note": "In every method the monoclinic cell lies 32 to 38% of the way from the pure phase to the tetragonal phase, so its permittivity can be far from an undistorted one's.", "r²SCAN+rVV10": 22.9, "r²SCAN": 22.9, "PBEsol": 23.2, "LDA": 22.7}, {"member": "n = 2 (Zr30Si2O64)", "note": "In every method the monoclinic cell lies 33 to 37% of the way from the pure phase to the tetragonal phase, so its permittivity can be far from an undistorted one's.", "r²SCAN+rVV10": 22.2, "r²SCAN": 22.1, "PBEsol": 24.1}], "agreement": {"margin": 0.2, "all methods": {"on_each_member's_sign": {"agree": 2, "disagree": 0}, "on_each_pair's_order": {"agree": 0, "disagree": 1}}, "r²SCAN against r²SCAN+rVV10": {"on_each_member's_sign": {"agree": 2, "disagree": 0}, "on_each_pair's_order": {"agree": 1, "disagree": 0}, "mean_difference": -0.05, "mean_absolute_difference_as_percent_of_the_mean_size": 0.2, "mean_absolute_difference_in_changes_between_members_as_percent_of_their_mean_size": 14.3}, "PBEsol against r²SCAN+rVV10": {"on_each_member's_sign": {"agree": 2, "disagree": 0}, "on_each_pair's_order": {"agree": 0, "disagree": 1}, "mean_difference": 1.1, "mean_absolute_difference_as_percent_of_the_mean_size": 4.9, "mean_absolute_difference_in_changes_between_members_as_percent_of_their_mean_size": 228.6}}}]}